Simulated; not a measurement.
{"formula": "ErNiP", "space_group": "P6_3/mmc", "property": "orbital make-up of the electronic states", "method": {"name": "r²SCAN, with Löwdin's projections of the states", "program": "our DFT code", "known_error": "In our tests on 61 crystals, our DFT code and VASP agreed within 0.05 eV on a centre and 1 point on a share nine times in ten, but another choice of orbitals often changes a share by 10 to 60% of itself, and typically moves a centre by 0.1 eV, or by 0.3 for an early metal's d and 0.7 for a metal's p."}, "notes": ["Our DFT code projects the states on free atoms' orbitals, made orthogonal by Löwdin's method, and our own script averages over energy, so counts and shares are approximate.", "A shell's centre is the mean energy of the middle 80% of its filled states, over all its element's atoms, and its marks are the means around their 10% and 90% points. Its count includes its share of the bonds, so a formally empty shell has one too.", "Energies are from the Fermi level, and states are counted down to −12 eV, or −17 for Er 5d and P 3p. A shell may have gaps between its marks, so its centre is a mean and needn't be a level. Weight in a distant band can pull a mark far out, and the centre too.", "Densities of states are of both spins, and are converged to about 5%, except beside narrow peaks and in dips. Those at the Fermi level are averaged over about 0.1 eV, so beside a steep edge they take in its tail.", "The rest of the states lies in shells that aren't named, such as most elements' outer s, or in no orbital, as between the atoms. Most metals' empty p shells aren't projected on, so their neighbours' counts and shares take in part of that weight.", "The d shell of Er is wide enough to take in part of the neighbours' states, so its weight in the filled states and at the Fermi level can be too high.", "The remaining notes are on the crystal's structure and ground state.", "Er is calculated as trivalent, with its 4f electrons held in the core, so their moment and levels are left out. Its PAW file is pslibrary's, regenerated with an added f projector that was set by agreement with VASP."], "values": {"filled_shells": {"Er 5d": {"electrons_per_atom": 2.2, "centre_eV": null, "lower_mark_eV": null, "upper_mark_eV": -0.5}, "Ni 3d": {"electrons_per_atom": 8.9, "centre_eV": -2.13, "lower_mark_eV": -4.1, "upper_mark_eV": -1.0}, "P 3p": {"electrons_per_atom": 3.9, "centre_eV": -4.05, "lower_mark_eV": -5.9, "upper_mark_eV": -1.0}}, "states_at_the_fermi_level_per_eV_per_atom": 0.42, "mean_states_per_eV_per_atom_in_ranges_from_the_fermi_level": {"−1.5 to 0 eV": 0.8, "−0.3 to 0 eV": 0.4, "0 to 0.3 eV": 0.44, "0 to 1.5 eV": 0.38}, "shares_at_the_fermi_level_percent": {"Er 5d": 47, "Ni 3d": 27, "P 3p": 13, "the rest": 13}, "states_at_the_fermi_level_per_eV_per_atom_of_its_element": {"Er 5d": 0.59, "Ni 3d": 0.34, "P 3p": 0.17}}, "structure": {"cell": {"a": 3.854, "c": 15.211}, "sites": [["Er", "2a", 0, 0, 0], ["Er", "2b", 0, 0, 0.25], ["Ni", "4f", "1/3", "2/3", 0.1295], ["P", "4f", "1/3", "2/3", 0.6224]], "relaxed_in": "r²SCAN", "starting_structure": "a calculated one from the Materials Project"}, "ground_state": {"method": "r²SCAN", "program": "our DFT code", "energy_above_hull_meV_per_atom": 0, "magnetic_order_without_4f_moments": "none"}, "notes_on_the_results": {"notes": ["Part of Er 5d lies far down, among the s bands, which pull its lower mark down to −9.1 eV, and can pull its centre too, which comes out at −3.17 eV, so neither is given as a value.", "Within 1.5 eV of the Fermi level the density of states, per eV and atom and averaged over about 0.1 eV, is highest (1.28) at −1.35 eV. It stays above half of that from −2.78 to −0.63 eV, which reaches beyond those 1.5 eV. Within 1.5 eV of the Fermi level it is lowest (0.23) at the upper end of that range."]}, "run_times": {"this_property": ["Our DFT code, r²SCAN single point with density of states (12 atoms, 363 k-points, 2,000-point k-mesh for the density of states): 19 s on 16 vCPUs (AMD EPYC)."]}}